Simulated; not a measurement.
{"material": "amorphous SiO₂/largely crystalline HfO₂ with an oxide layer of 50% Ta and 50% Y, at 3.6×10¹⁴ cations/cm²", "family": "thinner and thicker dipole layers between amorphous silica and largely crystalline hafnia", "design": {"dopant": "Y", "codopant": "Ta", "share": 50, "cations": 4}, "added_cations_1e14_per_cm2": {"Ta": 1.81, "Y": 1.81}, "method": "Learned potentials made this structure. NEP89 quenched the two films, and PET-MAD relaxed them, and then, with every mass set to 25 u, melted the middle of the stack at 5000 K, held it at 3200 K for 4.5 ps, cooled it to 1400 K in 9 ps and then to 100 K, and relaxed it. r²SCAN at 500 eV (PAW, Γ point, dipole correction) then relaxed it for up to 12 steps, towards 0.12 eV/Å. Atoms tagged 0 stayed where the potentials put them, and those tagged 2 moved as one body. The undoped stacks' and crystalline oxides' values were calculated beforehand in the DFT code, with the same PAW files. A threshold shift is the vacuum step of a blank, which is the same stack with a layer of HfO₂, less this stack's. The blank's layer has as many cations as this one. What HSE06 adds to the blank is taken from a blank with eight. No cell was tested for whether bonds still join the silica to the hafnia.", "check_against_measurements": "At this dose the method failed its check. With La, Al and Y, mean shifts from the blank were 0.165 V off, where predicting no shift gives 0.166, though the three came out in the measured order. From the stack with no layer, which wasn't the check's zero, they were 0.05 V off. The measured values were interpolated or scaled from other doses, and the other elements and quantities are unchecked at this one. Measured with Ta alone, in other stacks: about +0.1 V from a cap of unknown dose (Sato et al., VLSI Symposium 2008). Measured with Y alone, in other stacks: −0.14 V for 0.1 nm of its oxide, and −0.22 V for 0.7 nm (Zheng et al., IEEE Transactions on Electron Devices, 2022).", "limits": "There is no silicon channel, gate metal or fixed charge, and the layer was put at the interface by hand. The potentials have no explicit long-range electrostatics. PET-MAD's energies favour large dipoles more than r²SCAN's do, so it probably exaggerates differences between layers. The slab's free faces can set its gap. The melt's height is fixed by an assumed volume for each oxide, which the added thickness mostly repeats.", "note": "This is one small glass. Its step scatters from glass to glass by 0.6 to 1.2 V, depending on the layer, so only the mean of many is a prediction. A state's shares are as the DFT code divides it among the atoms, and another division would give other shares.", "zero_of_the_shifts": "The blank only adds HfO₂ to HfO₂, which should shift nothing, yet its vacuum step lies 0.21 ± 0.05 V from that of the stack with no layer, for an unknown cause. So the zero of these shifts is unsure by about that much, and those from the blank were mostly more negative than the measured ones. This layer's mean shift is negative from the blank and positive from the stack with no layer, so the calculation doesn't show which way it moves a threshold.", "threshold_shift_of_all_cells_V": {"mean": -0.13, "standard_error": 0.082, "cells": 127, "mean_from_the_stack_with_no_layer": 0.084}, "r2SCAN": {"vacuum_step_hafnia_less_silica_eV": -1.455, "slab_gap_eV": 4.329, "highest_filled_state_shares": {"O": 0.95, "Si": 0.03, "Hf": 0.0, "Y": 0.02, "Ta": 0.0}, "lowest_empty_state_shares": {"O": 0.38, "Si": 0.0, "Hf": 0.57, "Y": 0.0, "Ta": 0.04}, "threshold_shift_V": 0.535, "largest_force_left_eV_per_angstrom": 0.279, "dopants": {"Ta": {"effective_coordination_number": 4.81, "oxygen_bond_angstrom": 1.919, "share_of_its_oxygens_on_Si": 0.5, "share_of_its_oxygens_on_Hf": 0.4}, "Y": {"effective_coordination_number": 5.96, "oxygen_bond_angstrom": 2.268, "share_of_its_oxygens_on_Si": 0.42, "share_of_its_oxygens_on_Hf": 0.75}}, "Si_O_Si_bridges": 43, "oxygens_on_one_Si": 10, "O_O_bonds": 0}, "structure_from_the_learned_potentials": {"cell_angstrom": [10.5, 10.5, 28.0], "elements": "O Si O Si O O O O O O Si O Si O O O O Si O Si O O O Si O O Si O O O O Si Si Si O O Si O Si O O O O O O O Si Si Si O Si O Si Si O Si O O O O Si O Si Si O O O O O O Si O O Hf O O Hf Hf Hf Hf O Hf O O Hf O Hf Hf Hf Hf O Hf O O O Hf O O Hf Hf O O O O O O O O O O O Hf Hf O O O O O Hf O Hf Hf O Hf Hf O O O Hf O O O O O O O Hf O O O O O O O O O O Y Y Ta O O O O Ta O", "tags": "011100111010010010100100011001100000111000110001110100000111101111111011211212222112122221111221122112222122121211212221211211122221121111121211111111111111", "positions_angstrom": [[3.092, 1.121, 7.59], [1.016, 7.962, 11.597], [5.384, 6.187, 9.679], [6.682, 8.726, 12.897], [2.183, 6.984, 5.799], [3.866, 6.94, 7.84], [1.277, 1.963, 9.782], [0.058, 7.739, 10.289], [2.234, 3.249, 16.806], [9.058, 6.115, 8.508], [3.058, 10.171, 10.947], [5.565, 9.463, 7.432], [1.804, 0.98, 8.556], [0.414, 5.142, 10.015], [3.583, 2.873, 5.776], [0.832, 9.074, 6.437], [9.253, 1.517, 9.964], [8.568, 6.41, 6.998], [2.373, 10.258, 9.484], [7.041, 9.083, 7.993], [3.903, 4.361, 8.073], [7.156, 2.102, 14.289], [1.005, 6.893, 8.111], [4.42, 4.039, 6.559], [9.868, 6.897, 6.108], [6.898, 10.172, 12.136], [6.004, 0.683, 11.19], [9.535, 0.22, 5.429], [8.294, 2.97, 8.059], [2.736, 0.81, 12.129], [4.667, 10.322, 10.767], [8.001, 0.454, 5.962], [0.483, 0.132, 6.164], [3.167, 1.306, 5.985], [6.786, 10.088, 5.224], [8.024, 4.979, 6.375], [1.656, 5.197, 11.067], [5.938, 7.758, 11.816], [7.946, 4.754, 11.614], [7.524, 7.674, 7.24], [7.779, 2.079, 5.783], [0.487, 0.898, 7.611], [6.945, 8.487, 9.525], [0.382, 3.385, 14.48], [7.997, 10.326, 7.491], [5.934, 3.531, 6.766], [3.774, 6.914, 6.195], [7.962, 2.337, 9.546], [3.333, 1.399, 13.546], [2.451, 8.784, 11.548], [7.532, 3.424, 6.707], [1.546, 6.481, 12.014], [3.947, 5.738, 8.946], [5.308, 9.598, 5.835], [4.627, 8.132, 5.483], [0.841, 7.464, 6.587], [4.285, 0.281, 5.417], [6.735, 1.265, 9.819], [8.058, 8.101, 13.445], [0.304, 10.354, 11.294], [0.105, 1.343, 10.781], [4.343, 5.45, 5.731], [10.442, 6.488, 9.258], [6.487, 7.145, 10.413], [7.767, 3.61, 10.508], [1.494, 3.968, 12.093], [6.724, 4.585, 12.676], [2.985, 5.402, 10.181], [0.14, 8.319, 12.894], [1.712, 0.873, 5.352], [0.123, 3.568, 12.898], [7.764, 6.204, 10.891], [3.738, 3.233, 20.769], [9.567, 7.436, 14.525], [5.159, 2.939, 17.929], [8.938, 8.48, 22.724], [3.163, 10.193, 18.55], [10.235, 3.228, 22.352], [2.324, 8.481, 21.251], [4.987, 3.229, 22.353], [6.458, 10.229, 20.962], [6.042, 4.505, 17.118], [5.091, 9.412, 18.605], [8.987, 6.728, 20.766], [10.153, 9.259, 17.015], [8.938, 1.482, 22.723], [10.235, 6.728, 22.351], [10.236, 10.228, 22.353], [7.572, 1.479, 21.248], [4.795, 7.333, 18.13], [10.204, 0.657, 15.485], [3.374, 3.438, 18.503], [2.082, 4.886, 19.223], [8.987, 10.228, 20.766], [3.689, 8.482, 22.727], [0.459, 4.527, 16.222], [4.294, 8.175, 16.436], [3.688, 4.985, 22.728], [2.322, 4.982, 21.252], [8.474, 6.794, 18.321], [4.29, 5.396, 17.988], [0.879, 4.979, 22.774], [3.688, 1.482, 22.726], [8.938, 4.98, 22.724], [1.21, 6.731, 20.963], [1.238, 10.34, 17.687], [8.988, 3.229, 20.765], [6.132, 8.478, 22.772], [7.662, 1.642, 19.122], [6.46, 3.228, 20.963], [10.007, 5.217, 18.067], [4.986, 10.228, 22.353], [1.416, 1.427, 16.407], [1.608, 6.098, 16.666], [6.131, 1.478, 22.774], [6.357, 0.145, 16.553], [1.209, 3.229, 20.964], [1.21, 10.231, 20.964], [7.573, 4.979, 21.248], [8.651, 10.415, 17.471], [2.322, 1.48, 21.252], [1.339, 6.584, 18.498], [5.827, 8.84, 14.285], [7.572, 8.479, 21.249], [6.986, 10.302, 18.551], [2.647, 8.189, 18.928], [6.533, 6.583, 17.488], [3.738, 10.23, 20.768], [4.986, 6.728, 22.352], [6.458, 6.728, 20.961], [3.738, 6.732, 20.768], [7.666, 4.954, 19.105], [7.792, 3.463, 16.971], [0.88, 8.479, 22.776], [5.646, 4.253, 15.241], [0.405, 8.737, 15.268], [8.903, 3.374, 18.638], [10.253, 2.643, 17.244], [2.034, 1.133, 14.501], [0.88, 1.478, 22.776], [8.803, 7.715, 16.476], [6.131, 4.978, 22.774], [3.508, 0.349, 16.673], [2.659, 1.567, 19.1], [5.659, 1.994, 12.054], [10.307, 7.888, 18.538], [10.376, 2.05, 12.296], [8.301, 1.567, 15.989], [0.466, 10.423, 13.472], [5.854, 3.198, 13.62], [3.899, 2.885, 13.688], [4.431, 0.382, 14.156], [9.366, 4.532, 12.426], [7.583, 8.461, 19.13], [4.93, 9.817, 15.645], [9.8, 5.605, 15.071]]}, "structure_after_r2SCAN": {"cell_angstrom": [10.5, 10.5, 28.0], "elements": "O Si O Si O O O O O O Si O Si O O O O Si O Si O O O Si O O Si O O O O Si Si Si O O Si O Si O O O O O O O Si Si Si O Si O Si Si O Si O O O O Si O Si Si O O O O O O Si O O Hf O O Hf Hf Hf Hf O Hf O O Hf O Hf Hf Hf Hf O Hf O O O Hf O O Hf Hf O O O O O O O O O O O Hf Hf O O O O O Hf O Hf Hf O Hf Hf O O O Hf O O O O O O O Hf O O O O O O O O O O Y Y Ta O O O O Ta O", "tags": "011100111010010010100100011001100000111000110001110100000111101111111011211212222112122221111221122112222122121211212221211211122221121111121211111111111111", "positions_angstrom": [[3.092, 1.121, 7.59], [1.017, 7.962, 11.623], [5.306, 6.314, 9.78], [6.592, 9.171, 12.886], [2.183, 6.984, 5.799], [3.866, 6.94, 7.84], [1.211, 1.996, 9.72], [0.054, 7.74, 10.308], [1.68, 3.636, 16.601], [9.058, 6.115, 8.508], [2.946, 10.2, 10.856], [5.565, 9.463, 7.432], [1.804, 0.98, 8.556], [0.404, 5.161, 10.012], [3.583, 2.873, 5.776], [0.832, 9.074, 6.437], [9.122, 1.501, 9.92], [8.568, 6.41, 6.998], [2.248, 10.185, 9.403], [7.041, 9.083, 7.993], [3.903, 4.361, 8.073], [6.501, 2.272, 14.165], [1.005, 6.893, 8.111], [4.42, 4.039, 6.559], [9.868, 6.897, 6.108], [6.686, 10.576, 12.06], [5.742, 0.932, 11.027], [9.535, 0.22, 5.429], [8.294, 2.97, 8.059], [2.57, 1.018, 11.755], [4.55, 10.387, 10.63], [8.001, 0.454, 5.962], [0.483, 0.132, 6.164], [3.167, 1.306, 5.985], [6.786, 10.088, 5.224], [8.024, 4.979, 6.375], [1.643, 5.204, 11.06], [6.02, 8.001, 11.897], [7.804, 4.825, 11.554], [7.524, 7.674, 7.24], [7.779, 2.079, 5.783], [0.487, 0.898, 7.611], [6.93, 8.558, 9.535], [0.119, 3.516, 14.432], [7.997, 10.326, 7.491], [5.934, 3.531, 6.766], [3.774, 6.914, 6.195], [7.874, 2.388, 9.514], [2.84, 1.384, 13.301], [2.399, 8.842, 11.545], [7.532, 3.424, 6.707], [1.613, 6.5, 11.994], [3.947, 5.738, 8.946], [5.308, 9.598, 5.835], [4.627, 8.132, 5.483], [0.841, 7.464, 6.587], [4.285, 0.281, 5.417], [6.57, 1.412, 9.689], [8.126, 8.914, 13.383], [0.165, 10.406, 11.222], [0.013, 1.396, 10.689], [4.343, 5.45, 5.731], [10.436, 6.507, 9.258], [6.439, 7.284, 10.479], [7.674, 3.682, 10.442], [1.383, 4.003, 12.104], [6.528, 4.68, 12.537], [2.979, 5.329, 10.168], [0.081, 8.278, 12.888], [1.712, 0.873, 5.352], [-0.046, 3.641, 12.812], [7.701, 6.314, 10.902], [3.158, 3.755, 20.512], [9.312, 7.68, 14.463], [4.577, 3.436, 17.6], [8.358, 9.001, 22.466], [2.571, 10.704, 18.244], [9.655, 3.75, 22.094], [1.744, 9.002, 20.994], [4.407, 3.75, 22.096], [5.879, 10.75, 20.704], [5.431, 4.973, 16.708], [4.497, 9.911, 18.336], [8.407, 7.249, 20.509], [9.633, 9.754, 16.832], [8.358, 2.003, 22.466], [9.655, 7.25, 22.094], [9.656, 10.749, 22.095], [6.992, 2.0, 20.991], [4.479, 7.773, 18.01], [9.568, 1.028, 15.264], [2.832, 3.913, 18.272], [1.555, 5.403, 18.956], [8.407, 10.749, 20.509], [3.109, 9.003, 22.47], [-0.04, 4.889, 16.104], [3.904, 8.482, 16.252], [3.109, 5.507, 22.47], [1.743, 5.503, 20.995], [7.963, 7.245, 18.112], [3.794, 5.916, 17.779], [0.299, 5.5, 22.517], [3.109, 2.003, 22.469], [8.359, 5.502, 22.467], [0.63, 7.252, 20.706], [0.673, 10.944, 17.378], [8.409, 3.751, 20.508], [5.552, 9.0, 22.514], [7.079, 2.15, 18.853], [5.88, 3.75, 20.706], [9.475, 5.671, 17.882], [4.406, 10.75, 22.096], [0.861, 1.875, 15.898], [0.995, 6.578, 16.406], [5.551, 2.0, 22.517], [5.784, 0.683, 16.399], [0.63, 3.751, 20.707], [0.63, 10.752, 20.706], [6.993, 5.5, 20.991], [8.056, 10.79, 17.298], [1.742, 2.002, 20.995], [0.83, 7.112, 18.244], [5.786, 9.262, 14.296], [6.992, 9.001, 20.991], [6.384, 10.793, 18.344], [2.023, 8.744, 18.698], [6.079, 6.976, 17.159], [3.158, 10.752, 20.511], [4.406, 7.25, 22.095], [5.879, 7.25, 20.704], [3.158, 7.253, 20.51], [7.118, 5.468, 18.903], [7.193, 3.988, 16.719], [0.301, 9.001, 22.518], [5.04, 4.67, 14.847], [-0.006, 9.123, 15.173], [8.304, 3.886, 18.394], [9.627, 3.098, 17.018], [1.432, 1.147, 14.09], [0.301, 2.0, 22.518], [8.388, 8.059, 16.264], [5.551, 5.499, 22.516], [3.004, 0.717, 16.348], [2.159, 2.06, 18.882], [5.245, 2.274, 11.764], [9.762, 8.387, 18.356], [10.168, 2.16, 12.157], [7.715, 1.986, 15.882], [-0.408, 10.457, 13.3], [5.356, 3.414, 13.382], [3.485, 2.811, 13.651], [3.814, 0.206, 13.839], [9.225, 4.612, 12.35], [6.878, 8.87, 18.861], [4.495, 10.109, 15.489], [9.303, 5.79, 14.833]]}, "run_times": ["melt and quench of 2 cells with the learned potential PET-MAD, 64 runs (156 atoms): 2,221 to 5,518 s each on 4 vCPUs (AMD EPYC, Intel Xeon).", "r²SCAN relaxation, 127 runs (156 atoms): 96 to 543 s each on 16 vCPUs (AMD EPYC, Intel Xeon).", "HSE06 single point, 4 runs (156 atoms): 345 to 803 s each on 16 vCPUs (AMD EPYC, Intel Xeon)."]}